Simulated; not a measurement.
{"series": "Ir(hfac)(CO)2* + O* → Ir(CF3C(O)CC(CF3)O)(CO)2* + OH* (hfac is hexafluoroacetylacetonate, C5HO2F6), on the clean faces of conductors", "what_changes": "the face", "about": "These values are gathered from the members' own records, and the series may have further members that aren't given here. A pair of members is compared in the methods that have both. The methods disagree on it if two put it in opposite orders, each by more than any stated margin, and it's otherwise too close to tell if one is within that margin. Signs are counted likewise. A percentage is null where the mean size is within the margin. Agreement between methods doesn't show that they're right.", "quantities": [{"quantity": "the reaction's energy, in eV", "methods_and_checks": ["Plane-wave PAW DFT. rev-vdW-DF2 made the structures and vibrations, from starts that learned potentials proposed, and r²SCAN+rVV10, optB88-vdW and RPBE are single points on those structures. optB88-vdW is close kin to rev-vdW-DF2, so their agreement shows little, and RPBE has no dispersion, so it binds large fragments too weakly. A star marks what is adsorbed. Each fragment is alone in its cell on a clean face, where a film that grows is crowded and rough. Energies are electronic, with no zero-point energy unless they say so. Against 9 binding energies of H, O and small molecules on Ru, Rh and Ir, derived from measurements, the mean absolute error was 0.33 eV (29% of the mean size) in rev-vdW-DF2, 0.49 (43%) in r²SCAN+rVV10, 0.33 (29%) in optB88-vdW and 0.29 (25%) in RPBE. In rev-vdW-DF2, all of them were too strong. RPBE's error is mostly that of NH₃ and two alkanes, which it binds too weakly or not at all. In rev-vdW-DF2, 7 differences between them of over 0.2 eV (0.61 on average) were 25% off, and 100% had the right sign. So rev-vdW-DF2 missed our pass mark (0.2 eV and 25%, with differences under 50% off and 85% right in sign). Trends between faces are barely tested. No measured case had a halogen, a precursor or a large ligand, or was on Mo or a compound. In all 26 whole reactions that were checked against tabulated enthalpies (of metal halides, carbonyls and RuO₄), all four methods put the way from the gaseous precursor to the film too far uphill, by a mean 1.6 to 1.9 eV a molecule (47% to 57% of the mean size). Their spread doesn't show this error, and how it's shared among the steps is unknown."], "members": [{"member": "Ir(100)", "r²SCAN+rVV10": -0.56, "optB88-vdW": -0.37, "RPBE": -0.36}, {"member": "Ir(111)", "rev-vdW-DF2": 0.16, "r²SCAN+rVV10": 0.13, "optB88-vdW": 0.26, "RPBE": 0.05}, {"member": "Ir(211)", "rev-vdW-DF2": 0.16, "r²SCAN+rVV10": 0.13, "optB88-vdW": 0.23, "RPBE": 0.12}]}, {"quantity": "the barrier, as the rise from the reactants to the highest of them, the top and the products, in eV", "methods_and_checks": ["Plane-wave PAW DFT. rev-vdW-DF2 made the structures and vibrations, from starts that learned potentials proposed, and r²SCAN+rVV10, optB88-vdW and RPBE are single points on those structures. optB88-vdW is close kin to rev-vdW-DF2, so their agreement shows little, and RPBE has no dispersion, so it binds large fragments too weakly. A star marks what is adsorbed. Each fragment is alone in its cell on a clean face, where a film that grows is crowded and rough. Energies are electronic, with no zero-point energy unless they say so. Against 15 barriers of small molecules on Ru, Rh, Ir and NiAl, derived from measurements (three are those of functionals that match molecular beams, one of them RPBE), the mean absolute error was 0.41 eV (46% of the mean size) in rev-vdW-DF2, 0.50 (55%) in r²SCAN+rVV10, 0.35 (39%) in optB88-vdW and 0.16 (18%) in RPBE. On average rev-vdW-DF2 put the 7 from the gas 0.56 eV (77%) too low, the 5 splittings on the surface 0.29 eV (31%) too low and the 3 recombinations 0.28 eV (22%) too high. In rev-vdW-DF2, 29 differences between them of over 0.2 eV (0.87 on average) were 58% off, and 86% had the right sign. So rev-vdW-DF2 missed our pass mark (0.2 eV and 25%, with differences under 50% off and 85% right in sign). RPBE met it. Trends between faces are barely tested. No measured case had a halogen, a precursor or a large ligand, or was on Mo or a silicide. In all 26 whole reactions that were checked against tabulated enthalpies (of metal halides, carbonyls and RuO₄), all four methods put the way from the gaseous precursor to the film too far uphill, by a mean 1.6 to 1.9 eV a molecule (47% to 57% of the mean size). Their spread doesn't show this error, and how it's shared among the steps is unknown."], "members": [{"member": "Ir(100)", "r²SCAN+rVV10": 1.14, "optB88-vdW": 1.15, "RPBE": 1.24}, {"member": "Ir(111)", "rev-vdW-DF2": 1.55, "r²SCAN+rVV10": 1.66, "optB88-vdW": 1.59, "RPBE": 1.62}, {"member": "Ir(211)", "rev-vdW-DF2": 2.21, "r²SCAN+rVV10": 2.29, "optB88-vdW": 2.23, "RPBE": 2.06}]}]}